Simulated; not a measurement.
{"formula": "MgZn2Fe3O8", "space_group": "R-3m", "property": "orbital make-up of the electronic states", "method": {"name": "r²SCAN+U (U = 2.5 eV on Fe), with Löwdin's projections of the states", "program": "our DFT code", "known_error": "In our tests on eleven compounds of Cr to Ni, VASP's U, which acts on other orbitals than our DFT code's, gave the d states 1 to 9 points more of the valence edge, in one made the lowest empty state another band's, and moved the d states' centre up by up to 0.4 eV and the anion's p down by up to 0.6 in the five where those were compared, while another choice of orbitals often changes a share by 10 to 60% of itself."}, "notes": ["Our DFT code projects the states on free atoms' orbitals, made orthogonal by Löwdin's method, and our own script averages over energy, so counts and shares are approximate.", "A shell's centre is the mean energy of the middle 80% of its filled states, over all its element's atoms, and its marks are the means around their 10% and 90% points. Its count includes its share of the bonds, so a formally empty shell has one too.", "What a shell has below the lowest energy that is counted, as in the 2s bands of N, O and F, is left out, so its count can be short.", "In our tests against measurement (in arXiv:1505.05245 and arXiv:2007.11150), r²SCAN put the d states of Zn and Cd 1.6 to 3.2 eV too high.", "Energies are from the Fermi level, and states are counted down to −12 eV, or −17 for Zn 3d. A shell may have gaps between its marks, so its centre is a mean and needn't be a level. Weight in a distant band can pull a mark far out, and the centre too.", "The U lowers the filled states of the shell that it acts on and raises the empty ones, so these figures depend on its size.", "Densities of states are of both spins, and are converged to about 5%, except beside narrow peaks and in dips. Those at the Fermi level are averaged over about 0.1 eV, so beside a steep edge they take in its tail.", "The rest of the states lies in shells that aren't named, such as most elements' outer s, or in no orbital, as between the atoms. Most metals' empty p shells aren't projected on, so their neighbours' counts and shares take in part of that weight.", "The remaining notes are on the crystal's structure and ground state.", "r²SCAN+U can choose the wrong magnetic order, or give one to a crystal that really has none."], "caution": "The crystal's structure or ground state is in some doubt; see the notes after the results.", "structure": {"cell": {"a": 5.941, "c": 14.58}, "sites": [["Mg", "3a", 0, 0, 0], ["Zn", "6c", 0, 0, 0.3797], ["Fe", "9d", 0.5, 0, 0.5], ["O", "6c", 0, 0, 0.2429], ["O", "18h", 0.1534, 0.8466, 0.0907]], "relaxed_in": "r²SCAN+U (U = 2.5 eV on Fe)", "starting_structure": "a guess, made by putting other elements into another crystal's structure, and relaxing or resizing it with learned potentials"}, "values": {"filled_shells": {"Zn 3d": {"electrons_per_atom": 9.9, "centre_eV": -4.84, "lower_mark_eV": -5.8, "upper_mark_eV": -2.6}, "Fe 3d": {"electrons_per_atom": 5.6, "centre_eV": -6.03, "lower_mark_eV": -7.5, "upper_mark_eV": -2.3}, "O 2p": {"electrons_per_atom": 5.2, "centre_eV": -3.17, "lower_mark_eV": -6.1, "upper_mark_eV": -1.0}}, "states_at_the_fermi_level_per_eV_per_atom": 0.43, "mean_states_per_eV_per_atom_in_ranges_from_the_fermi_level": {"−1.5 to 0 eV": 0.47, "−0.3 to 0 eV": 0.29, "0 to 0.3 eV": 0.24, "0 to 1.5 eV": 0.048}, "shares_at_the_fermi_level_percent": {"O 2p": 77, "Fe 3d": 18, "Zn 3d": 2, "the rest": 2}, "states_at_the_fermi_level_per_eV_per_atom_of_its_element": {"Zn 3d": 0.073, "Fe 3d": 0.37, "O 2p": 0.57}}, "ground_state": {"method": "r²SCAN+U", "program": "our DFT code", "energy_above_hull_meV_per_atom": 26, "magnetic_order": "antiferromagnetic"}, "notes_on_the_results": {"notes": ["Within 1.5 eV of the Fermi level the density of states, per eV and atom and averaged over about 0.1 eV, is highest (0.90) at −1.45 eV. Within 1.5 eV of the Fermi level it is lowest (0.000) at +0.95 eV.", "The remaining notes are on the crystal's structure and ground state.", "The electrons with a U may settle in several states, and this is the lowest that a search found in this cell.", "The ground state's Fermi level lies about 0.2 eV below a gap of about 1.5 eV, with 2 holes between them for every 28 atoms.", "The crystal comes out as a metal with its U, which suits insulators: a U favours moments, and an order of charges or orbitals that would open a gap can be missed."]}, "run_times": {"this_property": ["Our DFT code, r²SCAN+U single point with density of states (28 atoms, 7×7×7 k-mesh, 13×13×13 k-mesh for the density of states, spin-polarised): 2.7 min on 16 vCPUs (AMD EPYC)."]}}